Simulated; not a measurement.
{"formula": "HfPd6Sn", "space_group": "P4/mmm", "property": "orbital make-up of the electronic states", "method": {"name": "r²SCAN, with Löwdin's projections of the states", "program": "our DFT code", "known_error": "In our tests on 61 crystals, our DFT code and VASP agreed within 0.05 eV on a centre and 1 point on a share nine times in ten, but another choice of orbitals often changes a share by 10 to 60% of itself, and typically moves a centre by 0.1 eV, or by 0.3 for an early metal's d and 0.7 for a metal's p."}, "notes": ["Our DFT code projects the states on free atoms' orbitals, made orthogonal by Löwdin's method, and our own script averages over energy, so counts and shares are approximate.", "A shell's centre is the mean energy of the middle 80% of its filled states, over all its element's atoms, and its marks are the means around their 10% and 90% points. Its count includes its share of the bonds, so a formally empty shell has one too.", "Energies are from the Fermi level, and states are counted down to −12 eV, or −17 for Hf 5d, Sn 5s and Sn 5p. A shell may have gaps between its marks, so its centre is a mean and needn't be a level. Weight in a distant band can pull a mark far out, and the centre too.", "Densities of states are of both spins, and are converged to about 5%, except beside narrow peaks and in dips. Those at the Fermi level are averaged over about 0.1 eV, so beside a steep edge they take in its tail.", "The rest of the states lies in shells that aren't named, such as most elements' outer s, or in no orbital, as between the atoms. Most metals' empty p shells aren't projected on, so their neighbours' counts and shares take in part of that weight.", "These states are calculated without spin–orbit coupling, which would split Hf 5d and Sn 5p."], "values": {"filled_shells": {"Hf 5d": {"electrons_per_atom": 2.7, "centre_eV": -3.43, "lower_mark_eV": -5.4, "upper_mark_eV": -1.1}, "Pd 4d": {"electrons_per_atom": 9.3, "centre_eV": -3.22, "lower_mark_eV": -5.1, "upper_mark_eV": -1.4}, "Sn 5s": {"electrons_per_atom": 1.4, "centre_eV": -7.78, "lower_mark_eV": -9.8, "upper_mark_eV": -1.5}, "Sn 5p": {"electrons_per_atom": 2.4, "centre_eV": -4.42, "lower_mark_eV": -6.2, "upper_mark_eV": -1.1}}, "states_at_the_fermi_level_per_eV_per_atom": 0.19, "mean_states_per_eV_per_atom_in_ranges_from_the_fermi_level": {"−1.5 to 0 eV": 0.64, "−0.3 to 0 eV": 0.19, "0 to 0.3 eV": 0.18, "0 to 1.5 eV": 0.39}, "shares_at_the_fermi_level_percent": {"Pd 4d": 36, "Sn 5p": 23, "Hf 5d": 12, "Sn 5s": 2, "the rest": 27}, "states_at_the_fermi_level_per_eV_per_atom_of_its_element": {"Hf 5d": 0.18, "Pd 4d": 0.091, "Sn 5s": 0.027, "Sn 5p": 0.35}}, "structure": {"cell": {"a": 3.994, "c": 7.978}, "sites": [["Hf", "1a", 0, 0, 0], ["Pd", "1c", 0.5, 0.5, 0], ["Pd", "1d", 0.5, 0.5, 0.5], ["Pd", "4i", 0, 0.5, 0.2455], ["Sn", "1b", 0, 0, 0.5]], "relaxed_in": "r²SCAN", "starting_structure": "a calculated one, made by putting other elements into a structure from the Materials Project or the Crystallography Open Database and relaxing it with the learned potential PET-OMat"}, "ground_state": {"method": "r²SCAN", "program": "our DFT code", "energy_above_hull_meV_per_atom": 0, "magnetic_order": "none"}, "notes_on_the_results": {"notes": ["Within 1.5 eV of the Fermi level the density of states, per eV and atom and averaged over about 0.1 eV, is highest (1.12) at the lower end of that range. Within 1.5 eV of the Fermi level it is lowest (0.18) at +0.25 eV."]}, "run_times": {"this_property": ["Our DFT code, r²SCAN single point with density of states (8 atoms, 405 k-points, 2,601-point k-mesh for the density of states): 15 s on 16 vCPUs (AMD EPYC)."]}}